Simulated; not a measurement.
{"material": "amorphous Nb₀.₈Si₀.₂O₁.₇₅N₀.₄₄ on 4H-SiC", "family": "amorphous insulators on GaN and silicon carbide", "design": {"channel": "4H-SiC", "host": "Nb", "guest": "Si", "share": 0.2, "nitrogen": 0.2}, "what": "one cell of amorphous Nb₀.₈Si₀.₂O₁.₇₅N₀.₄₄", "formula": "Nb27N15O59Si7", "method": "Quenched from the melt with the learned potential PET-MAD, which also gave the vibrations, and relaxed with its cell in r²SCAN (our DFT code). The gap with vibrations is from one snapshot, so its difference from the gap at rest is noisy. A gap is at Γ. It passes over one filled level for every 20 anions, and up to as many empty ones that are spread over fewer than ten atoms. The optical permittivity is from r²SCAN in VASP.", "check_against_measurements": {"summary": "Barriers for holes were compared with 18 photoemission values from three groups, mostly of simple oxides on GaN. A change of insulator within one group's values was 0.63 eV off, against 1.03 eV for predicting no change, but among the metal oxides alone it was hardly better than predicting no change. Barriers for electrons failed the same check (1.6 eV off, no better than no change), and oxynitrides, the interface's own dipole and the other properties are unchecked.", "properties": {"barrier for holes": {"bar": "missed, with an error in a change of 0.63 eV, where 0.5 was allowed and predicting no change gives 1.03", "least_change_taken_as_resolved": "0.65 eV"}}, "failed": {"barrier for electrons": "an error in a change of 1.63 eV, against a bar of 0.50 and 1.60 for predicting no change"}}, "known_limit": "Against 12 measured cases on GaN and SiC, ten of this method's conduction edges were within about 0.8 eV, as often high as low. MgO's was about 3 eV too low, and that of an oxide of Al and Ti 1.5 eV too high. So a change in the barrier for electrons between insulators was no better than predicting none.", "caveats": ["By our own rule, a cell is partly crystallised if its cations' strongest Bragg peak is over half a perfect crystal's. Glassy ones have 0.15 to 0.4 of it, and some lie between.", "The hybrid's gaps of these glasses can miss those of real films by about 2 eV either way. Silica's is 9.9 eV against a measured 8.9 (Afanas'ev and Stesmans, 2000), and MgO's barriers on GaN are 2.3 eV for holes and 0.1 for electrons, against a measured 1.2 and 2.8 (Supardan and colleagues, 2019)."], "quench_ps": 13.8, "partly_crystallised": false, "gap_ev": {"r2scan": 2.785, "hse06": 3.667, "dielectric_dependent_pbe0": 4.26, "dielectric_dependent_pbe0_with_vibrations": 4.119}, "cations": {"Nb": {"anions_around": 5.407, "median_bond_angstrom": 1.976}, "Si": {"anions_around": 4.143, "median_bond_angstrom": 1.637}}, "largest_force_left_ev_angstrom": 0.032, "structure_from_learned_potential": {"lattice_angstrom": [[11.795, 0.0, 0.0], [0.0, 11.795, 0.0], [0.0, 0.0, 11.795]], "sites_fractional": [["Si", 0.9694, 0.3322, 0.699], ["O", 0.9367, 0.8187, 0.5694], ["N", 0.8706, 0.7521, 0.8486], ["Nb", 0.8218, 0.5504, 0.0036], ["Nb", 0.1384, 0.0928, 0.7763], ["O", 0.1117, 0.3669, 0.9573], ["O", 0.5032, 0.3338, 0.3069], ["Nb", 0.8747, 0.6697, 0.2758], ["Nb", 0.7602, 0.9967, 0.7023], ["O", 0.0139, 0.9912, 0.805], ["Nb", 0.9396, 0.438, 0.4207], ["N", 0.4822, 0.0214, 0.1682], ["O", 0.3206, 0.4571, 0.0317], ["Nb", 0.0511, 0.6831, 0.0721], ["Nb", 0.6432, 0.8346, 0.3301], ["Nb", 0.5688, 0.6633, 0.1306], ["O", 0.5122, 0.4587, 0.7096], ["O", 0.5991, 0.043, 0.9576], ["Nb", 0.6447, 0.32, 0.3976], ["O", 0.083, 0.9354, 0.4183], ["O", 0.7864, 0.9648, 0.8648], ["O", 0.8716, 0.9082, 0.046], ["O", 0.3841, 0.3067, 0.5317], ["Nb", 0.2619, 0.3216, 0.9918], ["O", 0.9689, 0.3763, 0.5677], ["O", 0.8762, 0.6126, 0.4394], ["Nb", 0.238, 0.4403, 0.4764], ["N", 0.4704, 0.9168, 0.7974], ["O", 0.3566, 0.9245, 0.9961], ["N", 0.6369, 0.9947, 0.395], ["N", 0.6352, 0.5726, 0.0128], ["O", 0.7722, 0.5586, 0.846], ["O", 0.1999, 0.6435, 0.0805], ["O", 0.2289, 0.1238, 0.6242], ["Nb", 0.9287, 0.9476, 0.4554], ["O", 0.0684, 0.8096, 0.9839], ["O", 0.7205, 0.9236, 0.209], ["N", 0.7368, 0.8274, 0.6842], ["O", 0.7885, 0.392, 0.4329], ["Nb", 0.742, 0.0764, 0.2866], ["O", 0.511, 0.5481, 0.2262], ["O", 0.3362, 0.2097, 0.0834], ["N", 0.8825, 0.0635, 0.3547], ["O", 0.7583, 0.0989, 0.1159], ["Nb", 0.7138, 0.9486, 0.0329], ["O", 0.0415, 0.2168, 0.7155], ["N", 0.9897, 0.5554, 0.9738], ["O", 0.2437, 0.9639, 0.7976], ["O", 0.4557, 0.7728, 0.5914], ["Nb", 0.8116, 0.7302, 0.5386], ["O", 0.0777, 0.0946, 0.2047], ["O", 0.1809, 0.1644, 0.8992], ["Nb", 0.4112, 0.8842, 0.146], ["O", 0.9879, 0.3151, 0.3285], ["O", 0.4364, 0.0759, 0.4852], ["Si", 0.3412, 0.8932, 0.8619], ["N", 0.7156, 0.2436, 0.2709], ["O", 0.6309, 0.8173, 0.0426], ["O", 0.8074, 0.6208, 0.6533], ["O", 0.7976, 0.419, 0.0835], ["N", 0.6873, 0.1419, 0.7689], ["O", 0.799, 0.2368, 0.9474], ["Nb", 0.5294, 0.0866, 0.7898], ["N", 0.5986, 0.9956, 0.6319], ["O", 0.6238, 0.1967, 0.4991], ["O", 0.867, 0.0291, 0.5888], ["O", 0.4669, 0.2073, 0.7025], ["O", 0.1021, 0.5085, 0.4385], ["Nb", 0.476, 0.1363, 0.0512], ["Nb", 0.7264, 0.264, 0.0947], ["Nb", 0.5993, 0.5216, 0.8525], ["Si", 0.0775, 0.4797, 0.8868], ["N", 0.1954, 0.293, 0.4283], ["O", 0.4461, 0.5609, 0.8867], ["Nb", 0.5521, 0.8262, 0.6862], ["Si", 0.7447, 0.2639, 0.8244], ["O", 0.8481, 0.8239, 0.3752], ["Nb", 0.1624, 0.9902, 0.2871], ["O", 0.267, 0.8889, 0.2202], ["Nb", 0.3137, 0.6195, 0.9523], ["O", 0.9207, 0.5221, 0.2648], ["O", 0.6627, 0.7572, 0.474], ["O", 0.4195, 0.1314, 0.897], ["Nb", 0.9373, 0.8795, 0.902], ["O", 0.6223, 0.6783, 0.7778], ["O", 0.3545, 0.4981, 0.3795], ["Nb", 0.3971, 0.3585, 0.6967], ["O", 0.33, 0.3381, 0.8399], ["N", 0.2425, 0.1059, 0.348], ["O", 0.7095, 0.6883, 0.2493], ["O", 0.0193, 0.4396, 0.7706], ["O", 0.1779, 0.3247, 0.1705], ["O", 0.8598, 0.6703, 0.1004], ["O", 0.5834, 0.4748, 0.4286], ["Si", 0.7671, 0.6941, 0.7667], ["O", 0.6523, 0.3677, 0.8506], ["O", 0.4259, 0.7064, 0.0663], ["O", 0.0166, 0.7348, 0.2257], ["Nb", 0.3039, 0.1702, 0.4974], ["Si", 0.5724, 0.0646, 0.504], ["Nb", 0.1258, 0.2412, 0.282], ["N", 0.5112, 0.7971, 0.2537], ["N", 0.5763, 0.2639, 0.0676], ["O", 0.1913, 0.5567, 0.8656], ["O", 0.269, 0.4505, 0.6337], ["O", 0.8387, 0.3118, 0.7371], ["O", 0.311, 0.7567, 0.8683], ["Si", 0.4814, 0.4686, 0.3349]]}, "structure_after_r2scan": {"lattice_angstrom": [[11.844, -0.18, -0.089], [-0.18, 11.483, 0.123], [-0.089, 0.123, 11.956]], "sites_fractional": [["Si", 0.9695, 0.3387, 0.7019], ["O", 0.9293, 0.82, 0.5713], ["N", 0.855, 0.7417, 0.8704], ["Nb", 0.8306, 0.5679, 0.9929], ["Nb", 0.137, 0.093, 0.7764], ["O", 0.1057, 0.3616, 0.9596], ["O", 0.4979, 0.3296, 0.3175], ["Nb", 0.8797, 0.676, 0.2743], ["Nb", 0.7594, 0.9972, 0.6991], ["O", 0.0111, 0.985, 0.8016], ["Nb", 0.9474, 0.4379, 0.421], ["N", 0.4929, 0.0159, 0.1653], ["O", 0.3183, 0.4522, 0.0343], ["Nb", 0.0582, 0.6876, 0.0812], ["Nb", 0.645, 0.8291, 0.3296], ["Nb", 0.5761, 0.6603, 0.1279], ["O", 0.5018, 0.4606, 0.7139], ["O", 0.6011, 0.0433, 0.9541], ["Nb", 0.6483, 0.3235, 0.3925], ["O", 0.0757, 0.9344, 0.4198], ["O", 0.7871, 0.9668, 0.8639], ["O", 0.8759, 0.9222, 0.0463], ["O", 0.3827, 0.3153, 0.532], ["Nb", 0.2555, 0.3135, 0.9929], ["O", 0.9738, 0.3824, 0.571], ["O", 0.8847, 0.6117, 0.4399], ["Nb", 0.2453, 0.4423, 0.4745], ["N", 0.4683, 0.916, 0.7944], ["O", 0.3638, 0.9334, 0.9966], ["N", 0.6311, 0.9893, 0.3921], ["N", 0.6334, 0.5739, 0.0096], ["O", 0.7653, 0.5487, 0.8438], ["O", 0.206, 0.6489, 0.0855], ["O", 0.225, 0.1284, 0.6247], ["Nb", 0.9243, 0.953, 0.4551], ["O", 0.0645, 0.813, 0.9853], ["O", 0.7224, 0.9244, 0.2117], ["N", 0.7364, 0.8266, 0.6889], ["O", 0.7959, 0.3903, 0.4324], ["Nb", 0.734, 0.0816, 0.286], ["O", 0.5101, 0.5398, 0.2169], ["O", 0.3334, 0.1966, 0.0772], ["N", 0.8745, 0.0698, 0.3562], ["O", 0.7567, 0.1056, 0.1194], ["Nb", 0.7157, 0.9567, 0.0325], ["O", 0.0422, 0.2227, 0.7214], ["N", 0.9953, 0.56, 0.9795], ["O", 0.2447, 0.9679, 0.8004], ["O", 0.457, 0.7627, 0.5915], ["Nb", 0.8128, 0.7188, 0.5375], ["O", 0.0743, 0.0844, 0.2096], ["O", 0.1752, 0.1589, 0.9031], ["Nb", 0.4108, 0.8762, 0.1476], ["O", 0.9928, 0.3131, 0.3305], ["O", 0.4361, 0.0757, 0.4844], ["Si", 0.3427, 0.8977, 0.8652], ["N", 0.7119, 0.2527, 0.2645], ["O", 0.6402, 0.8164, 0.0436], ["O", 0.8061, 0.6182, 0.6604], ["O", 0.798, 0.4308, 0.0736], ["N", 0.6851, 0.1418, 0.7633], ["O", 0.7956, 0.237, 0.9458], ["Nb", 0.5282, 0.0865, 0.7842], ["N", 0.5997, 0.9919, 0.6261], ["O", 0.6317, 0.1931, 0.4916], ["O", 0.8652, 0.0335, 0.5881], ["O", 0.4564, 0.2028, 0.6944], ["O", 0.11, 0.5092, 0.4332], ["Nb", 0.4744, 0.1297, 0.046], ["Nb", 0.7243, 0.2737, 0.0886], ["Nb", 0.5942, 0.5167, 0.8564], ["Si", 0.0764, 0.481, 0.8923], ["N", 0.2019, 0.2917, 0.4222], ["O", 0.4426, 0.5602, 0.8897], ["Nb", 0.5498, 0.8241, 0.6855], ["Si", 0.7437, 0.2644, 0.8224], ["O", 0.849, 0.823, 0.3729], ["Nb", 0.1626, 0.9802, 0.2902], ["O", 0.2695, 0.8848, 0.2201], ["Nb", 0.3161, 0.6179, 0.9581], ["O", 0.926, 0.5258, 0.266], ["O", 0.6669, 0.7509, 0.4745], ["O", 0.4257, 0.1352, 0.8905], ["Nb", 0.9305, 0.8816, 0.9066], ["O", 0.6183, 0.6736, 0.777], ["O", 0.3642, 0.5072, 0.3834], ["Nb", 0.3864, 0.3566, 0.7002], ["O", 0.3219, 0.3346, 0.842], ["N", 0.2424, 0.098, 0.3537], ["O", 0.7129, 0.6842, 0.2444], ["O", 0.0155, 0.4484, 0.7757], ["O", 0.1785, 0.313, 0.167], ["O", 0.8691, 0.68, 0.103], ["O", 0.5958, 0.4846, 0.4159], ["Si", 0.7623, 0.6923, 0.7693], ["O", 0.645, 0.3601, 0.845], ["O", 0.4309, 0.711, 0.0648], ["O", 0.0234, 0.7471, 0.2301], ["Nb", 0.3058, 0.171, 0.4995], ["Si", 0.5712, 0.0603, 0.4993], ["Nb", 0.1234, 0.2343, 0.282], ["N", 0.5123, 0.7899, 0.2549], ["N", 0.5737, 0.266, 0.0631], ["O", 0.1921, 0.5575, 0.8708], ["O", 0.262, 0.4471, 0.6327], ["O", 0.8389, 0.3141, 0.7369], ["O", 0.3081, 0.759, 0.8744], ["Si", 0.4845, 0.4701, 0.3341]]}, "run_times": ["r²SCAN and HSE06 on the channel's crystal in our DFT code (8 atoms): 8 s on 16 vCPUs (Intel Xeon).", "melt, quench and vibrations of the glass with PET-MAD, 6 runs (108 atoms): 2,073 to 2,268 s each on 4 vCPUs (AMD EPYC).", "r²SCAN relaxation of the glass in our DFT code, 6 runs (108 atoms): 486 to 886 s each on 16 vCPUs (AMD EPYC, Intel Xeon).", "levels of the glass in our DFT code, once with HSE06 and twice with dielectric-dependent PBE0, 6 runs (108 atoms): 306 to 888 s each on 16 vCPUs (AMD EPYC, Intel Xeon).", "melt and quench of the insulator on the channel with PET-MAD, 10 runs (274 atoms): 1,132 to 3,051 s each on 16 vCPUs (AMD EPYC).", "r²SCAN relaxation of the stack in our DFT code, 10 runs (370 atoms): 213 to 653 s each on 16 vCPUs (AMD EPYC, Intel Xeon)."]}